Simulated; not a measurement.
{"formula": "C12H13Fe2NO6S2", "space_group": "P-1", "property": "orbital make-up of the electronic states", "method": {"name": "r²SCAN+rVV10, with Löwdin's projections of the states", "program": "our DFT code", "known_error": "In our tests on 61 crystals, our DFT code and VASP agreed within 0.05 eV on a centre and 1 point on a share nine times in ten, but another choice of orbitals often changes a share by 10 to 60% of itself, and typically moves a centre by 0.1 eV, or by 0.3 for an early metal's d and 0.7 for a metal's p."}, "notes": ["Our DFT code projects the states on free atoms' orbitals, made orthogonal by Löwdin's method, and our own script averages over energy, so counts and shares are approximate.", "A shell's centre is the mean energy of the middle 80% of its filled states, over all its element's atoms, and its marks are the means around their 10% and 90% points. Its count includes its share of the bonds, so a formally empty shell has one too.", "What a shell has below the lowest energy that is counted, as in the 2s bands of N, O and F, is left out, so its count can be short.", "Energies are from the valence-band top, and states are counted down to −12 eV. A shell may have gaps between its marks, so its centre is a mean and needn't be a level. Weight in a distant band can pull a mark far out, and the centre too.", "The shares of the highest filled and the lowest empty state are means over any states that are degenerate with them. Those within 0.3 eV can differ, since a flatter band nearby can outweigh that state.", "The rest of the states lies in shells that aren't named, such as most elements' outer s, or in no orbital, as between the atoms. Most metals' empty p shells aren't projected on, so their neighbours' counts and shares take in part of that weight.", "The remaining notes are on the crystal's structure and ground state.", "In a crystal of molecules, the gap in r²SCAN+rVV10 was typically 35 to 45% narrower than by G₀W₀ in our tests."], "values": {"filled_shells": {"N 2p": {"electrons_per_atom": 3.5, "centre_eV": -4.12, "lower_mark_eV": -9.8, "upper_mark_eV": 0.0}, "H 1s": {"electrons_per_atom": 0.7, "centre_eV": -4.91, "lower_mark_eV": -9.1, "upper_mark_eV": -2.6}, "Fe 3d": {"electrons_per_atom": 6.9, "centre_eV": -1.98, "lower_mark_eV": -6.1, "upper_mark_eV": -0.6}, "C 2p": {"electrons_per_atom": 2.6, "centre_eV": -5.37, "lower_mark_eV": -7.8, "upper_mark_eV": -2.5}, "O 2p": {"electrons_per_atom": 4.4, "centre_eV": -6.43, "lower_mark_eV": -9.1, "upper_mark_eV": -3.6}, "S 3p": {"electrons_per_atom": 4.2, "centre_eV": -2.95, "lower_mark_eV": -6.7, "upper_mark_eV": -0.7}}, "shares_within_0.3_eV_of_the_valence_band_top_percent": {"N 2p": 51, "H 1s": 11, "C 2p": 11, "S 3p": 10, "Fe 3d": 9, "O 2p": 1, "the rest": 7}, "shares_within_0.3_eV_of_the_conduction_band_bottom_percent": {"Fe 3d": 50, "S 3p": 15, "C 2p": 12, "O 2p": 6, "H 1s": 1, "the rest": 16}, "shares_of_the_highest_filled_state_percent": {"N 2p": 50, "C 2p": 11, "H 1s": 11, "Fe 3d": 10, "S 3p": 9, "O 2p": 2, "the rest": 8}, "shares_of_the_lowest_empty_state_percent": {"Fe 3d": 49, "S 3p": 15, "C 2p": 11, "O 2p": 6, "H 1s": 1, "the rest": 17}}, "structure": {"cell": {"a": 7.244, "b": 11.188, "c": 11.429, "alpha": 115.35, "beta": 95.66, "gamma": 98.79}, "sites": [["N", "2i", 0.2338, 0.1303, 0.3164], ["H", "2i", 0.017, 0.6205, 0.607], ["H", "2i", 0.0438, 0.7635, 0.7594], ["H", "2i", 0.0882, 0.7854, 0.6194], ["H", "2i", 0.1126, 0.1176, 0.1373], ["H", "2i", 0.1836, 0.2566, 0.5628], ["H", "2i", 0.2129, 0.4231, 0.58], ["H", "2i", 0.2996, 0.3421, 0.2392], ["H", "2i", 0.3337, 0.4715, 0.4009], ["H", "2i", 0.3551, 0.1061, 0.1481], ["H", "2i", 0.4102, 0.3481, 0.5691], ["H", "2i", 0.4128, 0.1448, 0.4786], ["H", "2i", 0.4893, 0.3587, 0.3597], ["H", "2i", 0.531, 0.1321, 0.3455], ["Fe", "2i", 0.0882, 0.7979, 0.2143], ["Fe", "2i", 0.3788, 0.7962, 0.1114], ["C", "2i", -0.0027, 0.7245, 0.6536], ["C", "2i", 0.0577, 0.1031, 0.6877], ["C", "2i", 0.0752, 0.3319, 0.9221], ["C", "2i", 0.1179, 0.6918, 0.29], ["C", "2i", 0.2112, 0.2747, 0.3834], ["C", "2i", 0.22, 0.0799, 0.177], ["C", "2i", 0.2584, 0.3278, 0.5323], ["C", "2i", 0.2984, 0.675, 0.9444], ["C", "2i", 0.3412, 0.3662, 0.3427], ["C", "2i", 0.396, 0.1, 0.3719], ["C", "2i", 0.4195, 0.1013, 0.8975], ["C", "2i", 0.4813, 0.6824, 0.1526], ["O", "2i", 0.1531, 0.0407, 0.6231], ["O", "2i", 0.1445, 0.6246, 0.3398], ["O", "2i", 0.1747, 0.4162, 0.0148], ["O", "2i", 0.2396, 0.599, 0.8365], ["O", "2i", 0.2874, 0.0288, 0.8961], ["O", "2i", 0.4544, 0.3912, 0.8192], ["S", "2i", 0.144, 0.895, 0.0817], ["S", "2i", 0.378, 0.9192, 0.3264]], "relaxed_in": "r²SCAN+rVV10", "starting_structure": "a measured one from the Crystallography Open Database"}, "ground_state": {"method": "r²SCAN+rVV10", "program": "our DFT code", "energy_above_hull_meV_per_atom": 255, "magnetic_order": "none"}, "notes_on_the_results": {"notes": ["The remaining notes are on the crystal's structure and ground state.", "Its volume ends 6% smaller than in the measured structure from which it began. The calculation leaves out thermal and zero-point expansion."]}, "run_times": {"this_property": ["Our DFT code, r²SCAN+rVV10 single point with density of states (72 atoms, 36 k-points, 288-point k-mesh for the density of states): 7.0 min on 16 vCPUs (Intel Xeon)."]}}